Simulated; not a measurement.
{"formula": "SiO2", "space_group": "P3_221", "property": "point defect", "of": {"defect": "interstitial Au"}, "method": {"name": "HSE06 supercell at one k-point, with the atoms relaxed from where r²SCAN left them after a search in PBEsol, and corrected for its size, with r²SCAN's changes of energy in a larger supercell of 162 atoms", "program": "VASP 6.6.1, with our DFT code for the band gap and the permittivities, and pydefect 0.10.1 for the correction", "known_error": "Twelve levels of V to Ni in five semiconductors, none an oxide or halide, lay 0.2 eV too near the valence band on average and up to 0.75; those tests had no larger supercell, no relaxation in the hybrid and no 4d or 5d guest. This method failed a later check on impurities of many sorts, though it would have passed without the cases in Ge. It missed 11 of 52 measured levels, and we allowed at most a fifth. With each missed one put at a band edge, it was off by 17% of the gap on average, and a guess of mid-gap by 24%. That leaves out 54 more, which it hadn't settled or hadn't been run for. Of the 33 in hosts other than Ge it missed 2, and was off by 9%, against that guess's 24%."}, "notes": ["Charges from +3 to −1 were calculated, in a supercell of 72 atoms whose images lie 9.8 Å apart. There, at one mean-value k-point, away from Γ, VASP relaxed 20 defect structures with PBEsol, and then, with r²SCAN, the best at each charge that the defect held. A relaxation stops, often at its first step in the second functional, once it is predicted to gain under 4 meV more in the first or 8 meV in the second, and that gain is counted. One that runs out of steps may have up to 50 meV left. The size correction (after Kumagai and Oba) uses a static permittivity of 4.4 to 4.6 by axis.", "Where Au has a partly filled d or f shell, its levels are less sure, since its starting structures and spins come from semilocal functionals, and a hybrid too can misplace such a shell.", "Each charge's spin was chosen at a k-point that splits degenerate levels, and in PBEsol unless another came close there, so a higher one may be the true one. Only its likeliest places were calculated, so a lower one may have been missed. Only the nearest neighbours are listed, so longer bonds may be left out.", "Spin–orbit coupling is left out, though it is strong in the 5d shell of Au, so any level or spin that involves that shell is less sure.", "The remaining notes are on the crystal's structure and ground state.", "The gap in r²SCAN is typically 20 to 30% too narrow, by our tests."], "caution": "Some of these results are doubtful; see the notes after them.", "structure": {"cell": {"a": 4.923, "c": 5.418}, "sites": [["Si", "3a", 0.4693, 0, "2/3"], ["O", "6c", 0.1448, 0.7315, 0.5483]], "relaxed_in": "r²SCAN", "starting_structure": "a measured one from the Crystallography Open Database"}, "values": {"host_band_gap_eV": 7.81, "stable_charges": [2, 1, -1], "further_charges_may_be_stable": true, "transition_levels": [{"charges": "+2/+1", "above_valence_band_eV": 0.68, "below_conduction_band_eV": 7.13}, {"charges": "+1/-1", "above_valence_band_eV": 5.06, "below_conduction_band_eV": 2.75}]}, "ground_state": {"method": "r²SCAN", "program": "our DFT code", "energy_above_hull_meV_per_atom": 0, "magnetic_order": "none"}, "notes_on_the_results": {"notes": ["VASP then relaxed the perfect cell and five of the defect's structures in HSE06, on the same lattice. The perfect cell's atoms moved by up to 0.02 Å, which gained 0.05 eV, and the defect's structures were given the same moves beforehand. The valence-band top is the perfect cell's highest level, moved by r²SCAN's step from its k-point to the true top. The gap of 7.81 eV is HSE06's by our DFT code on r²SCAN's structure, plus the 0.03 eV by which relaxing widened it at the cell's k-point.", "With r²SCAN, VASP also relaxed the states that are stable or nearly so in a larger supercell, of 162 atoms whose images lie 13.8 Å apart, and corrected them likewise. That changed their energies by +0.05 eV at +2, 0.00 eV at +1, +0.13 eV at 0 and +0.40 eV at −1. HSE06 wasn't run in that cell, and its energies at those charges are given the same changes. A still larger cell might move a level by up to as much again, either way.", "As the Fermi level rises through the gap, the defect's charge goes from +2 to +1, then −1. (+2/+1) lies 0.68 eV above the valence-band top and 7.13 eV below the conduction-band bottom. (+1/−1) lies 5.06 eV above the valence-band top and 2.75 eV below the conduction-band bottom. It takes more than one electron at once, but there the charge 0 lies 0.08 eV higher, so near that a negative U isn't shown.", "Counting from the valence-band top, the study from r²SCAN's energies, in HSE06's gap of 7.78 eV on r²SCAN's structure, has (+2/+1) at 0.79 eV; (+1/−1) at 4.93 eV.", "At a charge of +2, with one unpaired electron and 63% of the atoms' spin on one Au, it has 2 O at 2.03 Å. At a charge of +1, it has 2 O at 2.07 Å. At a charge of −1, it has 1 Si at 2.31 Å and 4 O at 2.44 to 2.81 Å, and 2 O atoms have moved 0.9 Å away from it.", "The defect's own relaxation in HSE06 gained 0.10 eV at +3, 0.02 eV at +2, 0.01 eV at +1, 0.01 eV at 0 and 0.03 eV at −1.", "The following capture's numbers are only for information, and aren't settled, since one of its two states isn't counted as stable. At a charge of −1 the defect can capture a hole from the valence-band top, which frees 4.98 eV. The atoms then move, by 2.9 amu^½ Å in mass-weighted distance, and give 1.20 eV to phonons, so the emission peaks at 3.78 eV. Of that relaxation, 0.37 eV is the correction for the cell's size, mostly for the ions' polarisation beyond it. The motion and its forces are only those within the cell. By the forces that set off that motion, the phonons' mean energy is 73 meV, and so the Huang–Rhys factor is 16. That makes the band 0.70 eV wide at half its height in the cold, and 0.74 eV at 300 K. The two states' parabolas cross 3.0 eV up, which is the classical barrier to capture without light. Any error in HSE06's gap passes into these energies. This capture is at the level (0/−1), 4.98 eV above the valence-band top and 2.83 eV below the conduction-band bottom. That isn't among the levels above, since the state at a charge of 0 misses being stable by 0.08 eV where it comes nearest. In that state, with one unpaired electron and 47% of the atoms' spin on one Au, it has 4 O at 2.35 to 2.60 Å and 1 Si at 2.43 Å, and 2 O atoms have moved 0.7 Å away from it.", "In the study in r²SCAN, the last hole at a charge of +2 is bound hardly more deeply, if at all, than one that traps itself in the perfect crystal, which gains 0.68 eV with its self-interaction avoided. So it may belong or pass to the host, and that charge may not be stable. HSE06 often makes so wide a gap too narrow, by a few tenths of an eV or, in the widest, by over 2 eV, so levels may lie further from one edge or both than is given, and one just inside the true gap may be missed.", "The functionals r²SCAN, HSE06 and DD-RSH-CAM agree that this defect can turn positive (a donor level) or negative (an acceptor level), but not on its charges: in r²SCAN and HSE06 it is stable at a charge of +2, +1 and −1; in DD-RSH-CAM at +3, +2, +1 and −1. A level counts here however deep it is, and needn't dope the crystal. Further charges may be stable in each. Of the levels that can be compared, (+2/+1) differs most: r²SCAN, HSE06 and DD-RSH-CAM put it 10%, 9% and 23% of the way up their gaps, and differ by 14% of the gap. These results aren't independent: each hybrid starts from r²SCAN's structures and spins and tries no other charge, and r²SCAN takes HSE06's band edges.", "Across a series of dopants between the atoms in this crystal, r²SCAN and HSE06 agree on the trend of the levels that both give as values. Among 7 dopants, 26 pairs of those levels have the same charges and lie at least 5% of the gap apart in some functional, and both put 26 of these pairs in the same order. That leaves out any level that one of them doesn't settle, on which they may agree less. On whether a dopant can turn positive, negative, both or neither anywhere in the gap, they agree for 8 of the 8 whose stable charges both give. DD-RSH-CAM has too few of those levels to be compared."]}, "run_times": {"this_property": ["Our DFT code, r²SCAN single point (9 atoms, 5×5×5 k-mesh): 3 s on 4 vCPUs (AMD EPYC).", "Our DFT code, HSE06 single point with band energies (9 atoms, 4×4×4 k-mesh, bands at 3 k-points): 11 s on 16 vCPUs (AMD EPYC).", "Our DFT code, r²SCAN single point with band energies (9 atoms, 180 k-points, bands at 4 k-points): 4 s on 4 vCPUs (AMD EPYC).", "Our DFT code, r²SCAN DFPT Γ-point phonons, permittivity and Born charges with their ground state (9 atoms, 5×5×5 k-mesh, further k-points of its own for the field's response): 11 s on 16 vCPUs (AMD EPYC).", "pydefect, finite-size charge corrections, 29 runs: 2 to 3 s each on 4 vCPUs, summing to 62 s.", "Its runs, timed or not, include those on the perfect crystal, and the semilocal search for the defect's structures."]}}